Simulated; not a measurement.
{"formula": "V2AlC", "space_group": "R-3m", "property": "electric field gradients and quadrupole couplings", "method": {"name": "r²SCAN", "program": "dft", "known_error": "In our tests on 74 crystals, none a known magnet or with a U, 83 quadrupole couplings lay typically 10% from the measured ones, but small ones can be far off, and in four salts with nearly degenerate d orbitals Fe's Mössbauer splittings were mostly 1.6 to 3 times too large."}, "notes": ["The gradients are for atoms at rest. Vzz is the tensor's principal value of largest size. A coupling is the size of eQVzz/h, for the isotope's tabulated quadrupole moment Q (Stone, IAEA, INDC(NDS)-0833, 2021).", "The gradients are those of the magnetic state, whose order, uneven filling of the orbitals or slight distortion can give a site a gradient or an asymmetry that the structure's symmetry forbids. Where it makes a site's atoms differ, the largest is given. An NQR line leaves out the hyperfine field of that order, which would split it."], "caution": "Some of these results are doubtful; see the notes after them.", "structure": {"cell": {"a": 2.889, "c": 20.07}, "sites": [["V", "6c", 0, 0, 0.2223], ["Al", "3a", 0, 0, 0], ["C", "3b", 0, 0, 0.5]], "relaxed_in": "r²SCAN", "starting_structure": "a calculated one from the Alexandria database"}, "values": {"sites": {"V": {"Vzz_1e21_V_per_m2": 0.02}, "Al": {"Vzz_1e21_V_per_m2": -3.85, "asymmetry": 0.0, "Vzz_axis": "along c", "isotope": "27Al", "quadrupole_coupling_size_MHz": 13.6, "highest_NQR_line_MHz": 4.09}, "C": {"Vzz_1e21_V_per_m2": 0.25, "asymmetry": 0.0}}}, "ground_state": {"method": "r²SCAN", "program": "dft", "energy_above_hull_meV_per_atom": 95, "magnetic_order": "antiferromagnetic", "kind_of_order_is_decided_in_this_method": false}, "notes_on_the_results": {"notes": ["By Löwdin's projections, Al's p orbital along the axis of Vzz holds 1.03 electrons, and the two across it 0.70 each on average. These counts move charge from anions to cations, so they compare only between sites with like neighbours, and to about 0.03 electron. In our tests such counts followed large changes of a gradient, but not always those of about 10%.", "At V and C, a coarser mesh of k-points may change the gradient by up to a quarter, or by 0.04 × 10²¹ V/m² where it is small.", "At V the asymmetry comes out as 0.00, and 51V's coupling and highest NQR line as 0.022 and 0.005 MHz. Only Vzz is given as a value, and it shows only that the gradient is near zero, since in a metal so small a one may be mostly the k-mesh's noise.", "The remaining notes are on the crystal's structure and ground state.", "The crystal lies 95 meV per atom above another structure of this formula, one from the Materials Project in space group P6_3/mmc.", "The magnetic order is undecided, since the lowest states are too close to rank with confidence. DFT often gives a metal weak moments that the real one lacks, so this one's may not be real."]}, "run_times": {"this_property": ["r²SCAN single point with electric field gradients, 2 runs (8 atoms, spin-polarised): 38 s (1,936 k-points) and 69 s (4,232 k-points) on 16 vCPUs (AMD EPYC).", "r²SCAN single point (8 atoms, 2,888 k-points, spin-polarised): 51 s on 16 vCPUs (AMD EPYC).", "Together these used 42 vCPU-minutes."]}}